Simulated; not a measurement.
{"formula": "Sc3Au2", "space_group": "P4/mbm", "property": "optical response and colour of a metal", "method": {"name": "r²SCAN", "program": "dft", "known_error": "In our tests on 21 metals, its reflectance near 633 nm missed the measured one by 4 percentage points in the median, but by 19 to 28 in copper, TiN and AuAl₂, and in an earlier test by 38 in VN."}, "notes": ["The spectrum is that of independent particles, without local fields or spin–orbit coupling. The free electrons' damping isn't calculated, but taken as 0.1 eV. The transitions between bands are smeared by 0.1 eV, and their lifetimes, which would smooth peaks and dips, are left out.", "A reflectance is a flat surface's at normal incidence, and the colour is that of its mirror reflection in daylight. They and ε are means over polarisations. The film is free-standing and has that mean ε, and the sunlight is AM1.5G. The sphere is far smaller than the wavelength, and a value for a range is a mean over photon energy. The dip is the lowest clear local minimum from 390 to 750 nm, and its place is only rough.", "r²SCAN puts the filled d bands of Au too high, so any transitions from them begin too low, in a true metal by some tenths of an eV. These are the figures of the magnetic order that is given, and can change much with that order. The plasma energy and colour can be far off if the moments are false.", "The lowest plasmon is taken as the first energy at which ε₁ rises through zero with an ε₂ under 2, or under 5 if that zero is sharp. The strongest peak of energy loss can lie far higher. Over 8 eV ε₁ often grazes zero, so the plasmon can be many eV wide, and another zero could have counted. Its energy hasn't been tested against measurement."], "caution": "The crystal's structure or ground state is in some doubt; see the notes after the results.", "structure": {"cell": {"a": 7.779, "c": 3.444}, "sites": [["Sc", "2a", 0, 0, 0], ["Sc", "4h", 0.1614, 0.6614, 0.5], ["Au", "4g", 0.3632, 0.8632, 0]], "relaxed_in": "r²SCAN", "starting_structure": "a calculated one from the Alexandria database"}, "values": {"unscreened_plasma_energy_of_free_electrons_eV": 2.18, "least_unscreened_plasma_energy_over_polarisations_eV": 1.85, "polarisation_of_plasmon_and_onset": "along c", "lowest_plasmon_eV": 11.93, "interband_onset_eV": null, "reflectance_percent": {"450 nm": 35, "550 nm": 52, "633 nm": 61, "650 nm": 62}, "permittivity_at_633_nm": {"ε1": -7.9, "ε2": 13}, "dip_in_reflectance": {"wavelength_nm": 440, "reflectance_percent": 35}, "interband_ε2": {"0.5 eV": 70, "0.75 eV": 47, "1 eV": 42, "1.25 eV": 36, "1.5 eV": 25, "2 eV": 12, "3 eV": 9.0, "5 eV": 5.7}, "plasmonic_quality_−ε1/ε2_at_633_nm": 0.59, "colour_CIELAB": {"L*": 78, "a*": 2, "b*": 17, "C*": 17}, "sunlight_absorbed_by_an_opaque_piece_percent": 42, "daylight_through_a_10_nm_film_percent": 39, "width_of_hyperbolic_range_eV": 0.0, "absorption_of_a_small_sphere_in_water_um2_per_um3": {"400 to 700 nm": 25, "700 to 1350 nm": 4.9}, "mean_interband_ε2_from_800_to_2500_nm": 42}, "ground_state": {"method": "r²SCAN", "program": "dft", "energy_above_hull_meV_per_atom": 57, "magnetic_order": "antiferromagnetic"}, "notes_on_the_results": {"notes": ["The free electrons' plasma energy is 2.18 eV (1.8 across c and 2.7 along c). The plasmon is given for light polarised along c, where the crystal conducts best. That polarisation's ε₁ first rises through zero at 2.78 eV, but with an ε₂ of 7.3 that is too damped to count as a plasmon. The lowest zero that is sharp, or has little loss, is the plasmon at 11.93 eV.", "Up to 8 eV, the mean ε₂ of the transitions between bands has local peaks of 9.4 at 3.3 eV and 10 at 5.9 eV. For light polarised along c, the ε₂ of the transitions between bands is already over 1 at 0.3 eV, the lowest energy that is looked at, so no onset is given. A clear window, in which it stays under 1 just above the plasmon, is looked for only where the plasmon lies under 5 eV.", "At 633 nm, depending on the polarisation, it reflects 59% across c and 66% along c, a contrast of 8 points by the unrounded values.", "Between 0.5 and 5 eV, a small sphere of it in water absorbs with its most prominent peak at 4.32 eV, where its cross-section for each volume is 58 μm² per μm³ and ε is −1.4 + 6.1i for the polarisation that absorbs most. The sphere's plasmon needs ε₁ near −3.5 and a small ε₂.", "From 3.99 eV to 4.74 eV, ε₁ is negative for one polarisation and positive for another, and that is the widest of several such stretches. But to count as hyperbolic it has to be larger in size than ε₂ in both, and no such range is 0.05 eV wide. Within that stretch it comes nearest at 4.35 eV, where ε is 0.96 + 4.5i across c and −1.3 + 6.0i along c.", "The remaining notes are on the crystal's structure and ground state.", "DFT often gives a metal weak moments that the real one lacks, so this one's may not be real."]}, "run_times": {"this_property": ["r²SCAN single point with independent-particle optics (10 atoms, 448 k-points, 112-point k-mesh for the optics, 162 bands, k·p interpolation between the k-points, spin-polarised): 70 s on 16 vCPUs (AMD EPYC)."]}}